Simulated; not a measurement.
{"formula": "RaPoI", "space_group": "Immm", "property": "refractive index and optical absorption", "method": {"name": "r²SCAN with spin–orbit coupling, by independent particles, with the shift that would give HSE06's gap without the coupling, and without excitons, local fields or phonons", "program": "dft", "known_error": "In our tests it missed 15 measured gaps of compounds of Tl, Pb or Bi by 0.4 eV on average, mostly too low, and eight refractive indices were 4% too high."}, "notes": ["Each transition is smeared by 0.1 eV, which limits how well an onset is placed.", "The remaining notes are on the crystal's structure and ground state.", "Rough estimates, from structures that learned potentials relaxed, put some other structures of this formula higher, and DFT didn't calculate them.", "Nearly all the compounds of Po and Ra from which the hull is built are copies of like elements' compounds, so a missing competing phase is likelier than usual.", "The ground state's two gaps alone don't show whether spin–orbit coupling has inverted the bands.", "Without spin–orbit coupling, the gap in r²SCAN+rVV10 of a compound of Pb, Bi or Po can be far wider than the real one, as it is in PbTe and Bi₂Te₃.", "With spin–orbit coupling a gap in r²SCAN+rVV10 is usually too narrow, unless the bands are inverted, so it needn't be nearer the real one than the gap without."], "caution": "Some of these results are doubtful; see the notes after them.", "structure": {"cell": {"a": 5.067, "b": 6.747, "c": 16.717}, "sites": [["Ra", "4i", 0, 0, 0.3617], ["Po", "4g", 0, 0.2786, 0], ["I", "4j", 0.5, 0, 0.2095]], "relaxed_in": "r²SCAN+rVV10", "starting_structure": "a guess, made by putting other elements into another crystal's structure, with its cell estimated from like compounds, by learned potentials and a fit to DFT's volumes"}, "values": {"refractive_index_at_long_wavelengths": 2.37, "electronic_permittivity": 5.7, "refractive_index_at_589_nm": 2.42, "refractive_index_at_589_nm_by_polarisation": {"along a": 2.3, "along b": 2.68, "along c": 2.27}, "birefringence_at_long_wavelengths": 0.633, "birefringence_at_589_nm": 0.406, "abbe_number": null, "onset_of_direct_absorption_at_1_per_μm_eV": 1.48, "onset_above_band_gap_eV": 0.92, "onset_of_direct_absorption_at_10_per_μm_eV": 1.79, "direct_absorption_at_589_nm_per_μm": 15, "efficiency_of_an_ideal_solar_cell_0.5_μm_thick_by_direct_absorption_percent": 9.1}, "ground_state": {"method": "r²SCAN+rVV10", "program": "dft", "energy_above_hull_meV_per_atom": 42, "magnetic_order": "none"}, "notes_on_the_results": {"notes": ["Every transition is moved up by 0.41 eV, which without the coupling would make the least direct gap 1.33 eV, as in HSE06. The coupling narrows r²SCAN's least direct gap by 0.35 eV, to 0.57 eV, which the shift makes 0.98 eV. It narrows r²SCAN's band gap by 0.39 eV, and the same change turns the 0.95 eV in HSE06 into 0.56 eV.", "Direct absorption that is under 1 per μm, but can still matter in a thick piece, begins at the least direct gap of 0.98 eV. The absorption at 589 nm is rough: near that height above the edge, a sum on this k-mesh without the coupling is up to 110% off the converged absorption. The absorption that is given below without the coupling is the converged one.", "Some polarisation reaches 1 per μm at 1.38 eV, and at 3.24 eV all of them do, a spread of 1.86 eV. By axis, it is first reached at 3.17 eV along a, 1.38 eV along b and 3.24 eV along c.", "Up to 8 eV, the mean ε₂, smoothed by 0.1 eV, has peaks of 4.3 at 1.9 eV, 5.3 at 4.2 eV, 5.1 at 5.2 eV and 6.1 at 6.5 eV.", "Light of 589 nm lies above the direct gap, so the index there is the real part of a complex one, which we haven't tested and which can change fast with the wavelength. The mean index doesn't rise from 656 nm to 486, where it is 2.65 and 2.06, so it has no Abbe number.", "The mean indices, the absorption, its onsets and the efficiency are from n and k averaged over the three principal polarisations, whose permittivities are the eigenvalues of the complex tensor. The electronic permittivity is the mean of those eigenvalues in the static limit, and so needn't be the mean index squared. At 589 nm the three polarisations have indices of 2.27, 2.30 and 2.68, and coefficients 4πk/λ of 0.36, 0.25 and 45 per μm. Where the polarisations differ much, a real film or powder can be far from their mean, depending on its grains' size and orientation.", "Sunlight (AM1.5G) offers 64.5 mA/cm² above the band gap of 0.56 eV, of which a film 500 nm thick on a mirror, with no reflection at its front, absorbs 35.6 by direct transitions. With only the radiative loss of a perfect absorber with that gap, a film's efficiency would be 9.1%. With so indirect a gap a real film also absorbs with a phonon's help, as silicon does, and could be far more efficient.", "Without the coupling, by the same functional and shift, absorption would reach 1 per μm at 2.66 eV, which is 1.71 eV above its band gap of 0.95 eV; the spread between polarisations would be 0.73 eV; at 589 nm the absorption would be 0.06 per μm and the index 2.50; a film's efficiency would be 4.4%."]}, "run_times": {"this_property": ["r²SCAN single point, 2 runs (6 atoms): 6 s (36 k-points) and 10 s (144 k-points) on 4 vCPUs (AMD EPYC).", "r²SCAN single point with band energies, 2 runs (6 atoms, 72 k-points): 9 s (bands at 12 k-points) and 17 s (bands at 78 k-points) on 4 vCPUs (AMD EPYC).", "HSE06 single point with band energies (6 atoms, 48 k-points, bands at 2 k-points): 19 s on 32 vCPUs (Intel Xeon).", "r²SCAN+SOC single point with band energies (6 atoms, 48 k-points, with a search for the band edges over many further k-points): 13 min on 16 vCPUs (Intel Xeon).", "r²SCAN+SOC ground state and band symmetries (6 atoms, 6×6×6 k-mesh): 99 s on 16 vCPUs (Intel Xeon).", "r²SCAN+SOC single point with independent-particle optics (6 atoms, 72 k-points, 1,944-point k-mesh for the optics, 114 empty bands): 46 min on 16 vCPUs (Intel Xeon).", "r²SCAN single point with independent-particle optics (6 atoms, 72 k-points, 1,944-point k-mesh for the optics, 57 empty bands): 2.1 min on 16 vCPUs (Intel Xeon).", "r²SCAN single point with independent-particle optics (6 atoms, 144 k-points, 57 empty bands, k·p interpolation between the k-points): 5.9 min on 4 vCPUs (AMD EPYC).", "Together these used 17 vCPU-hours."]}}